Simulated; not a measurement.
{"formula": "BaMg2Rh", "space_group": "Cmcm", "property": "Bader charges", "method": {"name": "r²SCAN, with Bader's analysis of the density", "program": "our DFT code", "known_error": "In our tests on over 100 crystals, our DFT code's and VASP's mean charges of an element differed by 0.01 e in the median, and by about 0.3 e at most, in perchlorates, where our DFT code's match a calculation with all the electrons."}, "notes": ["A Bader charge is not an oxidation state: in a salt it's usually smaller, and in an alloy it also counts how the atoms share the space.", "Our own script averages the atoms' charges, and gives any maximum of the density on a bond between two like atoms of a non-metal or metalloid to those atoms.", "Electrons between the atoms, as in an electride, count as an atom's unless the density has a maximum there."], "values": {"mean_charges_e": {"Ba": 1.05, "Mg": 1.07, "Rh": -3.19}, "mean_basin_volumes_Å3": {"Ba": 31.1, "Mg": 13.8, "Rh": 46.8}}, "structure": {"cell": {"a": 4.452, "b": 11.738, "c": 8.066}, "sites": [["Ba", "4c", 0, 0.0475, 0.25], ["Mg", "8f", 0, 0.3204, 0.0641], ["Rh", "4c", 0, 0.7781, 0.25]], "relaxed_in": "r²SCAN", "starting_structure": "a calculated one from the Alexandria database"}, "ground_state": {"method": "r²SCAN", "program": "our DFT code", "energy_above_hull_meV_per_atom": 26, "magnetic_order": "none"}, "run_times": {"this_property": ["Our DFT code, r²SCAN single point with Bader charges (8 atoms, 480 k-points): 24 s on 4 vCPUs (AMD EPYC)."]}}